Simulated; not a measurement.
{"formula": "SrGa2O(BO3)2", "space_group": "R32", "property": "Seebeck coefficient against doping and temperature", "of": {"carriers": "electrons"}, "method": {"name": "Boltzmann equation at a constant relaxation time, on HSE06's bands with spin–orbit coupling, as our own script fitted them to its levels and r²SCAN's", "program": "The DFT code and BoltzTraP2 26.3.1", "known_error": "In our only tests with gaps over 1 eV in r²SCAN, on three oxides and TiCoSb, whose gaps reach 2.2 eV, it fell short of all 14 measured coefficients, typically by a third. Our checks add no k-points between the lines that a note describes, so a value can occasionally be off by several times what they show, above all where many bands cross near an edge, as in a supercell."}, "notes": ["Each mass is that of one parabolic band with as many electrons and the same conductivity or Seebeck coefficient.", "The values without an axis are for grains of all orientations side by side.", "While one sign of carrier conducts, the coefficient depends on how the relaxation time changes with energy, and not on its length. The second set of values has scattering in proportion to the density of states, which in doped crystals missed measurements by more, nearly always falling short, and sometimes had the wrong sign.", "The highest power factor is sought among the dopings of 10¹⁷ to 10²¹ per cm³ that give the coefficient the carriers' own sign, and leave the Fermi level within 0.5 eV of the gap.", "Doping only moves the Fermi level in the static crystal's bands, which is crude at 10²¹ per cm³. Phonon drag and polarons are left out, and whether the crystal can be so doped or so heated isn't calculated.", "The remaining notes are on the crystal's structure and ground state.", "The gap in r²SCAN is typically 20 to 30% too narrow, by our tests."], "caution": "Some of these results are doubtful; see the notes after them.", "values": {"net_doping_per_cm3": [1e+18, 1e+19, 1e+20, 1e+21], "seebeck_coefficient_microvolt_per_K": {"300 K": [-416, -224, -75, null], "600 K": [-506, -310, -133, null], "900 K": [-560, -362, -176, null]}, "seebeck_coefficient_with_scattering_by_density_of_states_microvolt_per_K": {"300 K": [-372, -184, -50, null], "600 K": [-460, -265, -97, null], "900 K": [-511, -315, -134, null]}, "seebeck_coefficient_by_axis_microvolt_per_K": {"a": {"300 K": [-416, -224, -75, null], "600 K": [-506, -310, -133, null], "900 K": [-560, -362, -177, null]}, "c": {"300 K": [-417, -225, -75, null], "600 K": [-507, -311, -134, null], "900 K": [-560, -362, -176, null]}}, "conductivity_over_relaxation_time_1e18_per_ohm_m_s": {"300 K": [0.051, 0.5, 4.9, null], "600 K": [0.049, 0.49, 4.8, null], "900 K": [0.048, 0.48, 4.7, null]}, "conductivity_over_relaxation_time_by_axis_1e18_per_ohm_m_s": {"a": {"300 K": [0.05, 0.5, 4.8, null], "600 K": [0.049, 0.49, 4.7, null], "900 K": [0.048, 0.47, 4.7, null]}, "c": {"300 K": [0.052, 0.52, 5.1, null], "600 K": [0.051, 0.51, 5.0, null], "900 K": [0.05, 0.5, 4.9, null]}}, "fermi_level_above_the_conduction_band_bottom_eV": {"300 K": [-0.06, 0.01, 0.14, null], "600 K": [-0.17, -0.05, 0.12, null], "900 K": [-0.31, -0.13, 0.09, null]}, "conductivity_mass_in_electron_masses": {"300 K": [0.56, 0.56, 0.57, null], "600 K": [0.57, 0.57, 0.58, null], "900 K": [0.58, 0.58, 0.59, null]}, "seebeck_mass_in_electron_masses": {"300 K": [0.55, 0.55, 0.56, null], "600 K": [0.55, 0.55, 0.56, null], "900 K": [0.56, 0.56, 0.56, null]}, "highest_power_factor_over_relaxation_time_1e10_W_per_m_K2_s": {"300 K": 3.1, "600 K": 8.6, "900 K": 15}, "doping_at_that_power_factor_per_cm3": {"300 K": 4e+19, "600 K": 1e+20, "900 K": 2e+20}, "seebeck_coefficient_at_that_power_factor_microvolt_per_K": {"300 K": -130, "600 K": -131, "900 K": -136}, "gap_of_these_bands_eV": 5.71}, "structure": {"cell": {"a": 4.938, "c": 24.954}, "sites": [["Sr", "3a", 0, 0, 0], ["Ga", "6c", 0, 0, 0.4301], ["B", "6c", 0, 0, 0.2659], ["O", "3b", 0, 0, 0.5], ["O", "18f", 0.0384, 0.7434, 0.2685]], "relaxed_in": "r²SCAN", "starting_structure": "a calculated one from the Alexandria database"}, "ground_state": {"method": "r²SCAN", "program": "dft", "energy_above_hull_meV_per_atom": 46, "magnetic_order": "none"}, "notes_on_the_results": {"notes": ["The bands are r²SCAN's, corrected by a fit to HSE06's own levels at 48 k-points. Near the edges the fit misses a point that is left out of it by about 1 meV, on average.", "The bands have a gap of 5.71 eV, against a gap of 4.53 eV in r²SCAN with spin–orbit coupling.", "Within 0.3 eV of their bottom, the conduction bands have minima at Γ (one valley).", "The sums count the calculated bands' states within 1.2 eV of the band edges, with BoltzTraP2's limit on the Fermi function's argument (fd._FD_XMAX) set to 60. For the second set, our script finds the mean squared velocity at each energy in bins of 0.005 meV, on up to eight randomly shifted k-meshes.", "BoltzTraP2 interpolated the bands from 239 k-points that symmetry leaves distinct, and misses further points near the edges by about 1 meV. The crystal's lattice planes lie up to 8.3 Å apart, so each k-point near a band edge was put on a line of 16 across the zone, at right angles to those planes. As a check, the sums were repeated with lines of half as many, and with a Fourier series that is smoother from one line to the next, each time with other random shifts. That changes the given tables of Seebeck coefficients and conductivities by 1% or less, with a coefficient's size taken as at least 86 μV/K and at most 500.", "A null Seebeck coefficient at one doping is where the Fermi level would lie over 0.5 eV beyond the gap, which wasn't calculated.", "The remaining notes are on the crystal's structure and ground state.", "Another structure of this formula, a measured one (COD 6000027) in space group Cmcm, lies 40 meV per atom below the crystal."]}, "run_times": {"this_property": ["r²SCAN+SOC single point with band energies, 3 runs (12 atoms, 64 k-points): from 13 s (bands at 16 k-points) to 26 s (bands at 62 k-points) on 16 vCPUs (Intel Xeon), summing to 63 s.", "r²SCAN+SOC single point with band energies (12 atoms, 64 k-points, bands at 5 k-points): 24 s on 4 vCPUs (Intel Xeon).", "Gaussian-process model of a hybrid's correction to the bands, 3 runs: 1 to 3 s each on 4 vCPUs (AMD EPYC), summing to 6 s.", "HSE06+SOC single point with band energies, 2 runs (12 atoms, 25 k-points, light settings): 3.6 min (bands at 24 k-points) and 7.2 min (bands at 19 k-points) on 16 vCPUs (Intel Xeon).", "r²SCAN+SOC single point with band energies (12 atoms, 64 k-points, bands at 172 k-points): 51 s on 16 vCPUs (Intel Xeon).", "BoltzTraP2, band interpolation and Boltzmann transport, 3 runs (12 atoms, 16 bands): from 28 s to 33 s (both of those: 239 irreducible k-points) on 4 vCPUs (AMD EPYC), summing to 92 s.", "BoltzTraP2, band interpolation and search for valleys (12 atoms, 16 bands, 73 irreducible k-points): 4 s on 4 vCPUs (AMD EPYC).", "Together these used 3.5 vCPU-hours."]}}